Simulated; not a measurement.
{"formula": "C10H22Cl4Cu2N2", "space_group": "P2_1/c", "property": "Bader charges", "method": {"name": "r²SCAN+rVV10, with Bader's analysis of the density", "program": "our DFT code", "known_error": "In our tests on over 100 crystals, our DFT code's and VASP's mean charges of an element differed by 0.01 e in the median, and by about 0.3 e at most, in perchlorates, where our DFT code's match a calculation with all the electrons."}, "notes": ["Sites are numbered by element in the order of the structure's list, and are given only where an element's atoms differ by 0.05 e or more.", "A Bader charge is not an oxidation state: in a salt it's usually smaller, and in an alloy it also counts how the atoms share the space.", "Our own script averages the atoms' charges, and gives any maximum of the density on a bond between two like atoms of a non-metal or metalloid to those atoms.", "The remaining notes are on the crystal's structure and ground state.", "r²SCAN binds monovalent Cu in halides too weakly against divalent Cu and the metal, by 0.3 to 0.5 eV for each Cu atom in our tests against measurement. So it makes the real CuCl, CuBr and CuI unstable, and halides with less Cu too stable.", "r²SCAN+rVV10 puts Cu's and Ag's filled d levels too high, so such a compound's gap is typically 0.6 to 1.1 eV too narrow, and can close."], "structure": {"cell": {"a": 8.453, "b": 15.594, "c": 5.835, "beta": 99.29}, "sites": [["N", "4e", 0.1655, 0.1334, 0.2425], ["H", "4e", 0.0245, 0.024, 0.254], ["H", "4e", 0.093, 0.1591, 0.0999], ["H", "4e", 0.1256, 0.1564, 0.3899], ["H", "4e", 0.1682, 0.0175, 0.0641], ["H", "4e", 0.2394, 0.0131, 0.5956], ["H", "4e", 0.249, 0.573, 0.9037], ["H", "4e", 0.3328, 0.2324, 0.2552], ["H", "4e", 0.3619, 0.146, 0.0688], ["H", "4e", 0.4219, 0.1394, 0.6011], ["H", "4e", 0.4322, 0.6446, 0.0819], ["H", "4e", 0.4648, 0.0045, 0.2361], ["Cu", "4e", 0.1879, 0.7334, 0.7388], ["C", "4e", 0.1481, 0.0382, 0.2359], ["C", "4e", 0.2668, 0.504, 0.9239], ["C", "4e", 0.3331, 0.1628, 0.2392], ["C", "4e", 0.4389, 0.0226, 0.4089], ["C", "4e", 0.4486, 0.1202, 0.4304], ["Cl", "4e", 0.0473, 0.168, 0.7154], ["Cl", "4e", 0.2851, 0.6588, 0.4607]], "relaxed_in": "r²SCAN+rVV10", "starting_structure": "a measured one from the Crystallography Open Database"}, "values": {"mean_charges_e": {"N": -1.11, "H": 0.12, "Cu": 0.58, "C": 0.13, "Cl": -0.68}, "charges_of_unlike_sites_e": {"H1": 0.06, "H2": 0.47, "H3": 0.48, "H4": 0.05, "H5": 0.01, "H6": 0.04, "H7": 0.06, "H8": 0.05, "H9": 0.0, "H10": 0.05, "H11": 0.0, "C1": 0.28, "C2": 0.01, "C3": 0.28, "C4": 0.05, "C5": 0.01, "Cl1": -0.72, "Cl2": -0.65}, "mean_basin_volumes_Å3": {"N": 10.1, "H": 5.9, "Cu": 15.4, "C": 7.7, "Cl": 30.2}}, "ground_state": {"method": "r²SCAN+rVV10", "program": "our DFT code", "energy_above_hull_meV_per_atom": 69, "magnetic_order": "none"}, "run_times": {"this_property": ["Our DFT code, r²SCAN+rVV10 single point with Bader charges (80 atoms, 56 k-points): 45 s on 16 vCPUs (AMD EPYC)."]}}